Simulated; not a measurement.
{"formula": "NbMoC", "space_group": "Fdd2", "property": "electric field gradients and quadrupole couplings", "method": {"name": "r²SCAN", "program": "dft", "known_error": "In our tests on 74 crystals, 83 quadrupole couplings of various elements lay typically 10% from the measured ones, and within 25% four times in five, though small ones can be far off."}, "notes": ["The gradients are for atoms at rest. Vzz is the tensor's principal value of largest size. A coupling is the size of eQVzz/h, for the isotope's tabulated quadrupole moment Q (Stone, IAEA, INDC(NDS)-0833, 2021)."], "caution": "Some of these results are doubtful; see the notes after them.", "structure": {"cell": {"a": 9.616, "b": 10.761, "c": 6.095}, "sites": [["Nb", "16b", 0.1207, 0.0793, 0], ["Mo", "16b", 0.1202, 0.0761, 0.4935], ["C", "16b", 0.001, 0.2447, 0.4966]], "relaxed_in": "r²SCAN", "starting_structure": "a calculated one from the Alexandria database"}, "values": {"sites": {"Nb": {"Vzz_1e21_V_per_m2": -7.61, "asymmetry": 0.64, "Vzz_axis": "at 44° to its shortest bond (to C)", "isotope": "93Nb", "quadrupole_coupling_size_MHz": 58.9, "highest_NQR_line_MHz": 9.48}, "Mo": {"Vzz_1e21_V_per_m2": -5.95, "asymmetry": 0.58, "isotope": "95Mo", "quadrupole_coupling_size_MHz": 3.17, "highest_NQR_line_MHz": 0.899}, "C": {"Vzz_1e21_V_per_m2": -0.58, "asymmetry": 0.32}}}, "ground_state": {"method": "r²SCAN", "program": "dft", "energy_above_hull_meV_per_atom": 84, "magnetic_order": "none"}, "notes_on_the_results": {"notes": ["By Löwdin's projections, Nb's d orbitals hold 4.13 electrons, and dxy + dx²−y² − (dxz + dyz)/2 − dz² is +0.02, with z along the axis of Vzz. These counts move charge from anions to cations, so they compare only between sites with like neighbours, and to about 0.03 electron. A positive imbalance makes Vzz more positive, but uneven p orbitals, which aren't counted, often outweigh it.", "At Mo and C, a coarser mesh of k-points may change the gradient by up to a quarter, or by 0.04 × 10²¹ V/m² where it is small."]}, "run_times": {"this_property": ["r²SCAN single point with electric field gradients (12 atoms, 1,215 k-points): 16 s on 16 vCPUs (AMD EPYC).", "r²SCAN single point with electric field gradients (12 atoms, 576 k-points): 37 s on 4 vCPUs (AMD EPYC).", "r²SCAN single point (12 atoms, 576 k-points): 40 s on 4 vCPUs (AMD EPYC).", "Together these used 9.4 vCPU-minutes."]}}